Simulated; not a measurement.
{"formula": "Ag2MgGeSe4", "space_group": "I-4", "property": "surface energy and band edges", "of": {"face": "(1 1 0)", "termination": "half a plane of AgMg, with Se at 0.18 Å beneath it as cut"}, "method": {"name": "r²SCAN+rVV10 on a slab", "program": "dft"}, "notes": ["The cut leaves half of one plane on each side, and a face that ends in a whole plane can have very different values.", "The cut breaks 8.3 Ag–Se (2.62 to 2.67 Å) and 4.2 Mg–Se (2.56 Å) bonds per nm², for the two new faces together.", "The slab is bare and stoichiometric. A learned potential (PET-OMat) chose its cut and starting positions, from which r²SCAN+rVV10 relaxed it, with its middle held.", "The remaining notes are on the crystal's structure and ground state.", "r²SCAN+rVV10 puts Cu's and Ag's filled d levels too high, so such a compound's gap is typically 0.6 to 1.1 eV too narrow, and can close."], "caution": "Some of these results are doubtful; see the notes after them.", "structure": {"cell": {"a": 5.997, "c": 11.311}, "sites": [["Ag", "2a", 0, 0, 0], ["Ag", "2c", 0, 0.5, 0.25], ["Mg", "2b", 0, 0, 0.5], ["Ge", "2d", 0, 0.5, 0.75], ["Se", "8g", 0.2252, 0.2665, 0.63]], "relaxed_in": "r²SCAN+rVV10", "starting_structure": "a calculated one from the Alexandria database", "slab": {"atoms": 80, "thickness_A": 21.2, "surface_cell": {"a": 8.48, "b": 11.31, "gamma": 90.0}}}, "values": {"surface_energy_J_per_m2": null, "ionisation_energy_eV": null, "electron_affinity_eV": null}, "ground_state": {"method": "r²SCAN+rVV10", "program": "dft", "energy_above_hull_meV_per_atom": 29, "magnetic_order": "none"}, "notes_on_the_results": {"notes": ["More than 3.5 Å below the face, neighbouring atoms move 0.6 Å against each other as the slab relaxes, so it may no longer be a piece of this crystal. So its figures are unreliable, and none is given as a value."], "on_the_method": {"known_error": "None applies, since it gives no value."}}, "run_times": {"this_property": ["The learned potential PET-OMat, first guess at the structure, which DFT may not use (8 atoms): 7 s on 4 vCPUs (AMD EPYC).", "The learned potential PET-OMat, screening and relaxations of candidate slabs, 5 runs (at most 128 atoms): from 73 s (1 face) to 7.9 min (14 faces) on 16 vCPUs (AMD EPYC), summing to 14 min.", "r²SCAN+rVV10 single point, 35 runs: from 12 s (16 atoms, 96 k-points) to 7.4 min (96 atoms, 28 k-points, cell with vacuum) on 16 vCPUs (AMD EPYC), summing to 61 min.", "r²SCAN+rVV10 single point, 6 runs: from 17 s (8 atoms, 128 k-points) to 49 s (16 atoms, 80 k-points) on 4 vCPUs (AMD EPYC), summing to 2.9 min.", "r²SCAN+rVV10 relaxation in a fixed cell, 7 runs (cell with vacuum): from 55 s (32 atoms, 8 k-points, 7 steps) to 4.6 min (80 atoms, 6 k-points, 9 steps) on 16 vCPUs (AMD EPYC), summing to 16 min.", "r²SCAN+rVV10 single point with band energies, 3 runs (cell with vacuum): from 1.9 min (48 atoms, 16 k-points, bands at 20 k-points) to 4.1 min (80 atoms, 12 k-points, bands at 14 k-points) on 16 vCPUs (AMD EPYC), summing to 8.0 min.", "r²SCAN+rVV10 single point with band energies, 2 runs (8 atoms, bands at 1 k-point): 9 s (75 k-points) and 11 s (5×5×5 k-mesh) on 4 vCPUs (AMD EPYC).", "HSE06 single point with band energies (8 atoms, 75 k-points, bands at 2 k-points): 35 s on 16 vCPUs (AMD EPYC).", "HSE06 single point (32 atoms, 6 k-points, cell with vacuum): 17 min on 16 vCPUs (AMD EPYC).", "Together these used 31 vCPU-hours.", "These runs were for 9 cuts of its faces together."]}}